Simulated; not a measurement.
{"formula": "Li2AcInO4", "space_group": "I-42m", "property": "Bader charges", "method": {"name": "r²SCAN, with Bader's analysis of the density", "program": "our DFT code", "known_error": "In our tests on over 100 crystals, our DFT code's and VASP's mean charges of an element differed by 0.01 e in the median, and by about 0.3 e at most, in perchlorates, where our DFT code's match a calculation with all the electrons."}, "notes": ["A Bader charge is not an oxidation state: in a salt it's usually smaller, and in an alloy it also counts how the atoms share the space.", "Our own script averages the atoms' charges, and gives any maximum of the density on a bond between two like atoms of a non-metal or metalloid to those atoms.", "The values leave out spin–orbit coupling.", "The remaining notes are on the crystal's structure and ground state.", "The gap in r²SCAN is typically 20 to 30% too narrow, by our tests.", "With spin–orbit coupling a gap in r²SCAN is usually too narrow, so it needn't be nearer the real one than the gap without."], "structure": {"cell": {"a": 5.499, "c": 6.969}, "sites": [["Li", "4d", 0, 0.5, 0.25], ["In", "2a", 0, 0, 0], ["Ac", "2b", 0, 0, 0.5], ["O", "8i", 0.2173, 0.2173, 0.1711]], "relaxed_in": "r²SCAN", "starting_structure": "a calculated one from the Alexandria database"}, "values": {"mean_charges_e": {"Li": 0.89, "In": 1.78, "Ac": 2.24, "O": -1.45}, "mean_basin_volumes_Å3": {"Li": 3.2, "In": 13.7, "Ac": 21.5, "O": 15.9}}, "ground_state": {"method": "r²SCAN", "program": "our DFT code", "energy_above_hull_meV_per_atom": 57, "magnetic_order": "none"}, "run_times": {"this_property": ["Our DFT code, r²SCAN single point with Bader charges (8 atoms, 7×7×7 k-mesh): 14 s on 4 vCPUs (Intel Xeon)."]}}